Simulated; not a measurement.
{"formula": "Ta2CrMn", "space_group": "Fm-3m", "property": "magnetic moments under pressure", "method": {"name": "r²SCAN, from cells of slightly less and more volume with the shape and atoms relaxed, at 0 K", "program": "dft", "known_error": "In our tests of r²SCAN on three strongly magnetic metals, the net moment's fall with pressure was within 12% of the measured one in two of them, but three times too small in YFe₂, and in 29 crystals whose d ln m/d ln V was 1 or more, another meta-GGA found no magnetic order in half, and typically differed by a factor of two in the rest."}, "notes": ["The values leave out spin–orbit coupling.", "The remaining notes are on the crystal's structure and ground state.", "r²SCAN puts the magnetic metals Cr, Fe and Co too low in energy beside many of their compounds, so one that has been made can seem unstable, most of all where that element is among its competing phases.", "r²SCAN can give a metal moments that are too large, or that the real one lacks, and can choose the wrong order."], "caution": "Some of these results are doubtful; see the notes after them.", "values": {"log_moment_slope_with_log_volume": 4.58, "hydrostatic_bulk_modulus_GPa": 228}, "structure": {"cell": {"a": 6.134}, "sites": [["Ta", "8c", 0.25, 0.25, 0.25], ["Cr", "4a", 0, 0, 0], ["Mn", "4b", 0.5, 0.5, 0.5]], "relaxed_in": "r²SCAN", "starting_structure": "a calculated one from the Alexandria database"}, "ground_state": {"method": "r²SCAN", "program": "dft", "energy_above_hull_meV_per_atom": 49, "magnetic_order": "ferromagnetic"}, "notes_on_the_results": {"notes": ["With 2% less and more volume (steps of 0.02 in ln V), and the shape and atoms relaxed, in the same magnetic order, the pressure changes by +4.76 and −4.36 GPa, which is a bulk modulus of 228 GPa.", "The integral of the spin density's size, which is 0.48 μB per atom, changes by −8.71% when squeezed and by +9.59% when stretched, so d ln m/d ln V is 4.58. The net moment changes by −0.036 and +0.038 μB per formula unit.", "Its elastic constants didn't settle whether the structure is mechanically stable, and these results are for it with its symmetry kept."]}, "run_times": {"this_property": ["r²SCAN relaxation in a fixed cell, 3 runs (4 atoms, 15×15×15 k-mesh, spin-polarised, 1 step): 7 to 8 s each on 16 vCPUs (Intel Xeon), summing to 23 s."]}}